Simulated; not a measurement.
{"formula": "Sc4C2P", "space_group": "Cmcm", "property": "magnetic ground state among collinear orders", "method": {"name": "r²SCAN", "program": "dft", "known_error": "On metals with no moment on V to Ni or in an f shell in our tests, it told rightly whether a magnet has a net moment or is an antiferromagnet in 4 of 7, gave moments to 7 of 18 that have no magnetic order, and made weak magnets' moments several times too large. Its competing phases and elements may have used any of our builds. Put on one zero, their energies agreed within 0.13 meV per atom in nine of ten, but about one magnetic run in fifty ended in another state."}, "notes": ["The moments are spins alone, and a site's is that within a sphere whose radius is about 0.4 of its atom's shortest bond.", "A label such as Sc2 counts that element's sites, in the structure's order.", "r²SCAN can give a metal moments that are too large, or that the real one lacks, and can choose the wrong order."], "caution": "Some of these results are doubtful; see the notes after them.", "values": {"magnetic_order": "antiferromagnetic", "kind_of_order_is_decided_in_this_method": false, "net_moment_μB_per_formula_unit": 0.0, "site_moments_μB": {"Sc2": [0.15, -0.15], "Sc3": [0.05, -0.05]}, "list_of_orders": [{"order": "the ground state's order (spins opposed in all of the Sc2–Sc2 pairs at 5.88 Å and all at 6.82 Å)", "energy_meV_per_magnetic_atom": -4.4}, {"order": "spins opposed in half of the Sc2–Sc2 pairs at 5.88 Å and half at 6.82 Å", "energy_meV_per_magnetic_atom": -2.6}, {"order": "parallel spins", "energy_meV_per_magnetic_atom": 0}, {"order": "spins opposed in half of the Sc2–Sc2 pairs at 6.82 Å (0.2 μB on only half of the Sc)", "energy_meV_per_magnetic_atom": 8.3}]}, "structure": {"cell": {"a": 3.46, "b": 11.111, "c": 11.426}, "sites": [["Sc", "4a", 0, 0, 0], ["Sc", "4c", 0, 0.4368, 0.25], ["Sc", "8f", 0, 0.264, 0.6082], ["C", "8f", 0, 0.3659, 0.0605], ["P", "4c", 0, 0.1119, 0.25]], "relaxed_in": "r²SCAN", "starting_structure": "a calculated one from the Open Quantum Materials Database"}, "ground_state": {"method": "r²SCAN", "program": "dft", "energy_above_hull_meV_per_atom": 0}, "notes_on_the_results": {"notes": ["By their coarse meshes of k-points, the list's energies can be several meV off.", "The magnetic order is undecided, since the lowest states are too close to rank with confidence. One of them has a net moment of 1.0 μB per formula unit, and the values are for another. Spins are parallel out to 5.82 Å, and opposed in all of the Sc2–Sc2 pairs at 5.88 Å and in all at 6.82 Å. The spins form alternating (001) layers, 5.7 Å apart.", "This is the lowest state found from 11 collinear starts. The list's distances and energies, per magnetic atom, are from rougher runs with fewer k-points, on the structure relaxed from parallel spins. With the full k-points, and relaxed only where that promised a gain, this state lies 3.6 meV per magnetic atom below parallel spins. Relaxing this order promised next to no gain, so its structure is the one to which the parallel start relaxed. The list leaves out the state without moments, which lies at +143. The atoms that count as magnetic here are 1/4 of the Sc."]}}